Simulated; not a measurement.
{"series": "A film of polar (Pca2₁) Hf₀.₅Zr₀.₅O₂ (111), 6 cation planes thick, at the polar bulk's lattice, between two like electrodes, with Si in place of all the outermost cations at the top face", "what_changes": "both electrodes", "about": "These values are gathered from the members' own records, and the series may have further members that aren't given here. A pair of members is compared in the methods that have both. The methods disagree on it if two put it in opposite orders, each by more than any stated margin, and it's otherwise too close to tell if one is within that margin. Signs are counted likewise. A percentage is null where the mean size is within the margin. Agreement between methods doesn't show that they're right.", "quantities": [{"quantity": "the electron barrier at the top electrode, with the polarisation pointing towards it, with HSE06's band edges, in eV", "methods_and_checks": ["Each is a shorted, periodic stack at 0 K, relaxed in r²SCAN+rVV10 in VASP from one domain, with interfaces that the learned potential PET-MAD proposed. The other methods are single points on that structure. The electrodes are strained onto the film, by amounts and in cells that can differ between members. An alloy is one ordered arrangement. A stack with an electrode of pure Fe, Co or Ni has collinear spin, and any other has no spin, even if it's magnetic. A barrier is the distance from the Fermi level to the film's band edge, extrapolated to its outermost cations along the straight line of the electrostatic potential at its middle's atoms, whose slope is the field. In a polar (001) fluorite that line is fitted with a tail from each face, which falls to 31% a plane, so its field is the one that the middle would have without the faces' distortions. The values with HSE06's edges are r²SCAN+rVV10's, moved by HSE06's shift of the edge in the film's bulk, so for one bulk their changes are r²SCAN+rVV10's own. These ideal interfaces miss our marks against measured ones, which are rough, oxidised and full of defects. Our 52 barriers with HSE06's edges are a mean of 0.6 eV (28%) off, counting three that we couldn't calculate as wholly wrong, and their changes between electrodes 0.47 eV (94%), with 71% of signs right. In GaN the Fermi level always came out too near the valence band, by up to 1.2 eV. In our own tests, HSE06 in the whole stack differed from its edges alone by a mean of 0.15 eV, and by up to 0.7 (25%). An electrode twice as thick moved two stacks' barriers by up to 0.07 eV (3%), and Quantum ESPRESSO matched VASP's PBEsol barriers to a mean of 0.01 eV (under 1%). Faces of nearly the same energy can have very different barriers, and the search can miss a lower one. Between HfO₂, Hf₀.₅Zr₀.₅O₂ and ZrO₂ on one electrode, beyond the usual shift between those films, 30% of the barriers differed by over 0.25 eV (14% of their mean), and the worst by 2.5 eV, which can reverse the change on switching. So such a difference may come from the face that was found, and not from the film or electrode."], "members": [{"member": "Pt(111)", "note": "Its cell has 45 Å², with an electrode strained by up to 3%. The film is reconstructed at both faces, which can move a barrier by several tenths of an eV. It has doubts on a distorted electrode, the k-mesh and a rough line-up.", "HSE06's edges on r²SCAN+rVV10's line-up": 2.25}, {"member": "Ru(0001)", "note": "Its cell has 45 Å², with an electrode strained by up to 3%. The film is reconstructed at both faces, which can move a barrier by several tenths of an eV.", "HSE06's edges on r²SCAN+rVV10's line-up": 2.75}]}, {"quantity": "the electron barrier at the top electrode, with the polarisation pointing towards it, in eV", "methods_and_checks": ["Each is a shorted, periodic stack at 0 K, relaxed in r²SCAN+rVV10 in VASP from one domain, with interfaces that the learned potential PET-MAD proposed. The other methods are single points on that structure. The electrodes are strained onto the film, by amounts and in cells that can differ between members. An alloy is one ordered arrangement. A stack with an electrode of pure Fe, Co or Ni has collinear spin, and any other has no spin, even if it's magnetic. A barrier is the distance from the Fermi level to the film's band edge, extrapolated to its outermost cations along the straight line of the electrostatic potential at its middle's atoms, whose slope is the field. In a polar (001) fluorite that line is fitted with a tail from each face, which falls to 31% a plane, so its field is the one that the middle would have without the faces' distortions. These ideal interfaces miss our marks against measured ones, which are rough, oxidised and full of defects. Our 52 barriers with HSE06's edges are a mean of 0.6 eV (28%) off, counting three that we couldn't calculate as wholly wrong, and their changes between electrodes 0.47 eV (94%), with 71% of signs right. In GaN the Fermi level always came out too near the valence band, by up to 1.2 eV. In our own tests, HSE06 in the whole stack differed from its edges alone by a mean of 0.15 eV, and by up to 0.7 (25%). An electrode twice as thick moved two stacks' barriers by up to 0.07 eV (3%), and Quantum ESPRESSO matched VASP's PBEsol barriers to a mean of 0.01 eV (under 1%). Faces of nearly the same energy can have very different barriers, and the search can miss a lower one. Between HfO₂, Hf₀.₅Zr₀.₅O₂ and ZrO₂ on one electrode, beyond the usual shift between those films, 30% of the barriers differed by over 0.25 eV (14% of their mean), and the worst by 2.5 eV, which can reverse the change on switching. So such a difference may come from the face that was found, and not from the film or electrode."], "members": [{"member": "Pt(111)", "note": "Its cell has 45 Å², with an electrode strained by up to 3%. The film is reconstructed at both faces, which can move a barrier by several tenths of an eV. It has doubts on a distorted electrode, the k-mesh and a rough line-up.", "r²SCAN+rVV10": 1.83, "PBEsol": 1.54, "LDA": 1.48, "RPBE": 1.61, "TASK": 2.26}, {"member": "Ru(0001)", "note": "Its cell has 45 Å², with an electrode strained by up to 3%. The film is reconstructed at both faces, which can move a barrier by several tenths of an eV.", "r²SCAN+rVV10": 2.33, "PBEsol": 2.01, "LDA": 1.94, "RPBE": 2.1, "TASK": 2.75}], "agreement": {"margin": 0.05, "all methods": {"on_each_member's_sign": {"agree": 2, "disagree": 0}, "on_each_pair's_order": {"agree": 1, "disagree": 0}}, "PBEsol against r²SCAN+rVV10": {"on_each_member's_sign": {"agree": 2, "disagree": 0}, "on_each_pair's_order": {"agree": 1, "disagree": 0}, "mean_difference": -0.305, "mean_absolute_difference_as_percent_of_the_mean_size": 14.7, "mean_absolute_difference_in_changes_between_members_as_percent_of_their_mean_size": 6.0}, "LDA against r²SCAN+rVV10": {"on_each_member's_sign": {"agree": 2, "disagree": 0}, "on_each_pair's_order": {"agree": 1, "disagree": 0}, "mean_difference": -0.37, "mean_absolute_difference_as_percent_of_the_mean_size": 17.8, "mean_absolute_difference_in_changes_between_members_as_percent_of_their_mean_size": 8.0}, "RPBE against r²SCAN+rVV10": {"on_each_member's_sign": {"agree": 2, "disagree": 0}, "on_each_pair's_order": {"agree": 1, "disagree": 0}, "mean_difference": -0.225, "mean_absolute_difference_as_percent_of_the_mean_size": 10.8, "mean_absolute_difference_in_changes_between_members_as_percent_of_their_mean_size": 2.0}, "TASK against r²SCAN+rVV10": {"on_each_member's_sign": {"agree": 2, "disagree": 0}, "on_each_pair's_order": {"agree": 1, "disagree": 0}, "mean_difference": 0.425, "mean_absolute_difference_as_percent_of_the_mean_size": 20.4, "mean_absolute_difference_in_changes_between_members_as_percent_of_their_mean_size": 2.0}}}, {"quantity": "the electron barrier at the top electrode, with the polarisation pointing away from it, with HSE06's band edges, in eV", "methods_and_checks": ["Each is a shorted, periodic stack at 0 K, relaxed in r²SCAN+rVV10 in VASP from one domain, with interfaces that the learned potential PET-MAD proposed. The other methods are single points on that structure. The electrodes are strained onto the film, by amounts and in cells that can differ between members. An alloy is one ordered arrangement. A stack with an electrode of pure Fe, Co or Ni has collinear spin, and any other has no spin, even if it's magnetic. A barrier is the distance from the Fermi level to the film's band edge, extrapolated to its outermost cations along the straight line of the electrostatic potential at its middle's atoms, whose slope is the field. In a polar (001) fluorite that line is fitted with a tail from each face, which falls to 31% a plane, so its field is the one that the middle would have without the faces' distortions. The values with HSE06's edges are r²SCAN+rVV10's, moved by HSE06's shift of the edge in the film's bulk, so for one bulk their changes are r²SCAN+rVV10's own. These ideal interfaces miss our marks against measured ones, which are rough, oxidised and full of defects. Our 52 barriers with HSE06's edges are a mean of 0.6 eV (28%) off, counting three that we couldn't calculate as wholly wrong, and their changes between electrodes 0.47 eV (94%), with 71% of signs right. In GaN the Fermi level always came out too near the valence band, by up to 1.2 eV. In our own tests, HSE06 in the whole stack differed from its edges alone by a mean of 0.15 eV, and by up to 0.7 (25%). An electrode twice as thick moved two stacks' barriers by up to 0.07 eV (3%), and Quantum ESPRESSO matched VASP's PBEsol barriers to a mean of 0.01 eV (under 1%). Faces of nearly the same energy can have very different barriers, and the search can miss a lower one. Between HfO₂, Hf₀.₅Zr₀.₅O₂ and ZrO₂ on one electrode, beyond the usual shift between those films, 30% of the barriers differed by over 0.25 eV (14% of their mean), and the worst by 2.5 eV, which can reverse the change on switching. So such a difference may come from the face that was found, and not from the film or electrode."], "members": [{"member": "Pt(111)", "note": "Its cell has 45 Å², with an electrode strained by up to 3%. The film is reconstructed at both faces, which can move a barrier by several tenths of an eV. It has doubts on a distorted electrode, the k-mesh and a rough line-up.", "HSE06's edges on r²SCAN+rVV10's line-up": 3.96}, {"member": "Ru(0001)", "note": "Its cell has 45 Å², with an electrode strained by up to 3%. The film is reconstructed at both faces, which can move a barrier by several tenths of an eV.", "HSE06's edges on r²SCAN+rVV10's line-up": 2.12}]}, {"quantity": "the electron barrier at the top electrode, with the polarisation pointing away from it, in eV", "methods_and_checks": ["Each is a shorted, periodic stack at 0 K, relaxed in r²SCAN+rVV10 in VASP from one domain, with interfaces that the learned potential PET-MAD proposed. The other methods are single points on that structure. The electrodes are strained onto the film, by amounts and in cells that can differ between members. An alloy is one ordered arrangement. A stack with an electrode of pure Fe, Co or Ni has collinear spin, and any other has no spin, even if it's magnetic. A barrier is the distance from the Fermi level to the film's band edge, extrapolated to its outermost cations along the straight line of the electrostatic potential at its middle's atoms, whose slope is the field. In a polar (001) fluorite that line is fitted with a tail from each face, which falls to 31% a plane, so its field is the one that the middle would have without the faces' distortions. These ideal interfaces miss our marks against measured ones, which are rough, oxidised and full of defects. Our 52 barriers with HSE06's edges are a mean of 0.6 eV (28%) off, counting three that we couldn't calculate as wholly wrong, and their changes between electrodes 0.47 eV (94%), with 71% of signs right. In GaN the Fermi level always came out too near the valence band, by up to 1.2 eV. In our own tests, HSE06 in the whole stack differed from its edges alone by a mean of 0.15 eV, and by up to 0.7 (25%). An electrode twice as thick moved two stacks' barriers by up to 0.07 eV (3%), and Quantum ESPRESSO matched VASP's PBEsol barriers to a mean of 0.01 eV (under 1%). Faces of nearly the same energy can have very different barriers, and the search can miss a lower one. Between HfO₂, Hf₀.₅Zr₀.₅O₂ and ZrO₂ on one electrode, beyond the usual shift between those films, 30% of the barriers differed by over 0.25 eV (14% of their mean), and the worst by 2.5 eV, which can reverse the change on switching. So such a difference may come from the face that was found, and not from the film or electrode."], "members": [{"member": "Pt(111)", "note": "Its cell has 45 Å², with an electrode strained by up to 3%. The film is reconstructed at both faces, which can move a barrier by several tenths of an eV. It has doubts on a distorted electrode, the k-mesh and a rough line-up.", "r²SCAN+rVV10": 3.54, "PBEsol": 3.15, "LDA": 3.09, "RPBE": 3.24, "TASK": 4.13}, {"member": "Ru(0001)", "note": "Its cell has 45 Å², with an electrode strained by up to 3%. The film is reconstructed at both faces, which can move a barrier by several tenths of an eV.", "r²SCAN+rVV10": 1.7, "PBEsol": 1.41, "LDA": 1.35, "RPBE": 1.49, "TASK": 2.1}], "agreement": {"margin": 0.05, "all methods": {"on_each_member's_sign": {"agree": 2, "disagree": 0}, "on_each_pair's_order": {"agree": 1, "disagree": 0}}, "PBEsol against r²SCAN+rVV10": {"on_each_member's_sign": {"agree": 2, "disagree": 0}, "on_each_pair's_order": {"agree": 1, "disagree": 0}, "mean_difference": -0.34, "mean_absolute_difference_as_percent_of_the_mean_size": 13.0, "mean_absolute_difference_in_changes_between_members_as_percent_of_their_mean_size": 5.4}, "LDA against r²SCAN+rVV10": {"on_each_member's_sign": {"agree": 2, "disagree": 0}, "on_each_pair's_order": {"agree": 1, "disagree": 0}, "mean_difference": -0.4, "mean_absolute_difference_as_percent_of_the_mean_size": 15.3, "mean_absolute_difference_in_changes_between_members_as_percent_of_their_mean_size": 5.4}, "RPBE against r²SCAN+rVV10": {"on_each_member's_sign": {"agree": 2, "disagree": 0}, "on_each_pair's_order": {"agree": 1, "disagree": 0}, "mean_difference": -0.255, "mean_absolute_difference_as_percent_of_the_mean_size": 9.7, "mean_absolute_difference_in_changes_between_members_as_percent_of_their_mean_size": 4.9}, "TASK against r²SCAN+rVV10": {"on_each_member's_sign": {"agree": 2, "disagree": 0}, "on_each_pair's_order": {"agree": 1, "disagree": 0}, "mean_difference": 0.495, "mean_absolute_difference_as_percent_of_the_mean_size": 18.9, "mean_absolute_difference_in_changes_between_members_as_percent_of_their_mean_size": 10.3}}}, {"quantity": "the upward polarisation in the film's middle, as a share of the bulk's at the same strain, after relaxing from the upward state", "methods_and_checks": ["Each is a shorted, periodic stack at 0 K, relaxed in r²SCAN+rVV10 in VASP from one domain, with interfaces that the learned potential PET-MAD proposed. The other methods are single points on that structure. The electrodes are strained onto the film, by amounts and in cells that can differ between members. An alloy is one ordered arrangement. A stack with an electrode of pure Fe, Co or Ni has collinear spin, and any other has no spin, even if it's magnetic. The barriers' changes on switching also miss our mark. Eight are a mean of 0.7 eV (130%) from measured ones, which is worse than guessing no change. SrRuO₃'s screening length on BaTiO₃ is 2.1 and 3.4 times two measured ones. An electrode twice as thick moved two stacks' changes by 0.05 eV (14 and 10%). Faces of nearly the same energy can have very different barriers, and the search can miss a lower one. Between HfO₂, Hf₀.₅Zr₀.₅O₂ and ZrO₂ on one electrode, beyond the usual shift between those films, 30% of the barriers differed by over 0.25 eV (14% of their mean), and the worst by 2.5 eV, which can reverse the change on switching. So such a difference may come from the face that was found, and not from the film or electrode."], "members": [{"member": "Pt(111)", "note": "Its cell has 45 Å², with an electrode strained by up to 3%. The film is reconstructed at both faces, which can move a barrier by several tenths of an eV. It has doubts on a distorted electrode, the k-mesh and a rough line-up.", "r²SCAN+rVV10": 0.86}, {"member": "Ru(0001)", "note": "Its cell has 45 Å², with an electrode strained by up to 3%. The film is reconstructed at both faces, which can move a barrier by several tenths of an eV.", "r²SCAN+rVV10": 1.2}]}, {"quantity": "the downward polarisation in the film's middle, as a share of the bulk's at the same strain, after relaxing from the downward state", "methods_and_checks": ["Each is a shorted, periodic stack at 0 K, relaxed in r²SCAN+rVV10 in VASP from one domain, with interfaces that the learned potential PET-MAD proposed. The other methods are single points on that structure. The electrodes are strained onto the film, by amounts and in cells that can differ between members. An alloy is one ordered arrangement. A stack with an electrode of pure Fe, Co or Ni has collinear spin, and any other has no spin, even if it's magnetic. The barriers' changes on switching also miss our mark. Eight are a mean of 0.7 eV (130%) from measured ones, which is worse than guessing no change. SrRuO₃'s screening length on BaTiO₃ is 2.1 and 3.4 times two measured ones. An electrode twice as thick moved two stacks' changes by 0.05 eV (14 and 10%). Faces of nearly the same energy can have very different barriers, and the search can miss a lower one. Between HfO₂, Hf₀.₅Zr₀.₅O₂ and ZrO₂ on one electrode, beyond the usual shift between those films, 30% of the barriers differed by over 0.25 eV (14% of their mean), and the worst by 2.5 eV, which can reverse the change on switching. So such a difference may come from the face that was found, and not from the film or electrode."], "members": [{"member": "Pt(111)", "note": "Its cell has 45 Å², with an electrode strained by up to 3%. The film is reconstructed at both faces, which can move a barrier by several tenths of an eV. It has doubts on a distorted electrode, the k-mesh and a rough line-up.", "r²SCAN+rVV10": 0.52}, {"member": "Ru(0001)", "note": "Its cell has 45 Å², with an electrode strained by up to 3%. The film is reconstructed at both faces, which can move a barrier by several tenths of an eV.", "r²SCAN+rVV10": 1.12}]}, {"quantity": "the top electrode's electron barrier with the polarisation pointing away from it, less that with it pointing towards it, in eV", "methods_and_checks": ["Each is a shorted, periodic stack at 0 K, relaxed in r²SCAN+rVV10 in VASP from one domain, with interfaces that the learned potential PET-MAD proposed. The other methods are single points on that structure. The electrodes are strained onto the film, by amounts and in cells that can differ between members. An alloy is one ordered arrangement. A stack with an electrode of pure Fe, Co or Ni has collinear spin, and any other has no spin, even if it's magnetic. A barrier is the distance from the Fermi level to the film's band edge, extrapolated to its outermost cations along the straight line of the electrostatic potential at its middle's atoms, whose slope is the field. In a polar (001) fluorite that line is fitted with a tail from each face, which falls to 31% a plane, so its field is the one that the middle would have without the faces' distortions. A cubic electrode on a perovskite starts from one registry in both polarities, and otherwise each polarity has its own lowest interfaces. A change in their bonding can outweigh the imperfect screening, and reverse the sign. The barriers' changes on switching also miss our mark. Eight are a mean of 0.7 eV (130%) from measured ones, which is worse than guessing no change. SrRuO₃'s screening length on BaTiO₃ is 2.1 and 3.4 times two measured ones. An electrode twice as thick moved two stacks' changes by 0.05 eV (14 and 10%). Faces of nearly the same energy can have very different barriers, and the search can miss a lower one. Between HfO₂, Hf₀.₅Zr₀.₅O₂ and ZrO₂ on one electrode, beyond the usual shift between those films, 30% of the barriers differed by over 0.25 eV (14% of their mean), and the worst by 2.5 eV, which can reverse the change on switching. So such a difference may come from the face that was found, and not from the film or electrode."], "members": [{"member": "Pt(111)", "note": "Its cell has 45 Å², with an electrode strained by up to 3%. The film is reconstructed at both faces, which can move a barrier by several tenths of an eV. It has doubts on a distorted electrode, the k-mesh and a rough line-up.", "r²SCAN+rVV10": 1.71, "PBEsol": 1.61, "LDA": 1.61, "RPBE": 1.63, "TASK": 1.87}, {"member": "Ru(0001)", "note": "Its cell has 45 Å², with an electrode strained by up to 3%. The film is reconstructed at both faces, which can move a barrier by several tenths of an eV.", "r²SCAN+rVV10": -0.63, "PBEsol": -0.6, "LDA": -0.59, "RPBE": -0.6, "TASK": -0.64}], "agreement": {"margin": 0.05, "all methods": {"on_each_member's_sign": {"agree": 2, "disagree": 0}, "on_each_pair's_order": {"agree": 1, "disagree": 0}}, "PBEsol against r²SCAN+rVV10": {"on_each_member's_sign": {"agree": 2, "disagree": 0}, "on_each_pair's_order": {"agree": 1, "disagree": 0}, "mean_difference": -0.035, "mean_absolute_difference_as_percent_of_the_mean_size": 5.6, "mean_absolute_difference_in_changes_between_members_as_percent_of_their_mean_size": 5.6}, "LDA against r²SCAN+rVV10": {"on_each_member's_sign": {"agree": 2, "disagree": 0}, "on_each_pair's_order": {"agree": 1, "disagree": 0}, "mean_difference": -0.03, "mean_absolute_difference_as_percent_of_the_mean_size": 6.0, "mean_absolute_difference_in_changes_between_members_as_percent_of_their_mean_size": 6.0}, "RPBE against r²SCAN+rVV10": {"on_each_member's_sign": {"agree": 2, "disagree": 0}, "on_each_pair's_order": {"agree": 1, "disagree": 0}, "mean_difference": -0.025, "mean_absolute_difference_as_percent_of_the_mean_size": 4.7, "mean_absolute_difference_in_changes_between_members_as_percent_of_their_mean_size": 4.7}, "TASK against r²SCAN+rVV10": {"on_each_member's_sign": {"agree": 2, "disagree": 0}, "on_each_pair's_order": {"agree": 1, "disagree": 0}, "mean_difference": 0.075, "mean_absolute_difference_as_percent_of_the_mean_size": 7.3, "mean_absolute_difference_in_changes_between_members_as_percent_of_their_mean_size": 7.3}}}, {"quantity": "the top electrode's effective screening length, in Å", "methods_and_checks": ["Each is a shorted, periodic stack at 0 K, relaxed in r²SCAN+rVV10 in VASP from one domain, with interfaces that the learned potential PET-MAD proposed. The other methods are single points on that structure. The electrodes are strained onto the film, by amounts and in cells that can differ between members. An alloy is one ordered arrangement. A stack with an electrode of pure Fe, Co or Ni has collinear spin, and any other has no spin, even if it's magnetic. A barrier is the distance from the Fermi level to the film's band edge, extrapolated to its outermost cations along the straight line of the electrostatic potential at its middle's atoms, whose slope is the field. In a polar (001) fluorite that line is fitted with a tail from each face, which falls to 31% a plane, so its field is the one that the middle would have without the faces' distortions. The effective screening length is ε₀ times the barrier's change on switching, over the displacement field's. A cubic electrode on a perovskite starts from one registry in both polarities, and otherwise each polarity has its own lowest interfaces. A change in their bonding can outweigh the imperfect screening, and reverse the sign. The barriers' changes on switching also miss our mark. Eight are a mean of 0.7 eV (130%) from measured ones, which is worse than guessing no change. SrRuO₃'s screening length on BaTiO₃ is 2.1 and 3.4 times two measured ones. An electrode twice as thick moved two stacks' changes by 0.05 eV (14 and 10%). Faces of nearly the same energy can have very different barriers, and the search can miss a lower one. Between HfO₂, Hf₀.₅Zr₀.₅O₂ and ZrO₂ on one electrode, beyond the usual shift between those films, 30% of the barriers differed by over 0.25 eV (14% of their mean), and the worst by 2.5 eV, which can reverse the change on switching. So such a difference may come from the face that was found, and not from the film or electrode."], "members": [{"member": "Pt(111)", "note": "Its cell has 45 Å², with an electrode strained by up to 3%. The film is reconstructed at both faces, which can move a barrier by several tenths of an eV. It has doubts on a distorted electrode, the k-mesh and a rough line-up.", "r²SCAN+rVV10": 0.383}, {"member": "Ru(0001)", "note": "Its cell has 45 Å², with an electrode strained by up to 3%. The film is reconstructed at both faces, which can move a barrier by several tenths of an eV.", "r²SCAN+rVV10": -0.073}]}, {"quantity": "the built-in voltage, as the top's electron barrier less the bottom's at no displacement field, in V", "methods_and_checks": ["Each is a shorted, periodic stack at 0 K, relaxed in r²SCAN+rVV10 in VASP from one domain, with interfaces that the learned potential PET-MAD proposed. The other methods are single points on that structure. The electrodes are strained onto the film, by amounts and in cells that can differ between members. An alloy is one ordered arrangement. A stack with an electrode of pure Fe, Co or Ni has collinear spin, and any other has no spin, even if it's magnetic. A barrier is the distance from the Fermi level to the film's band edge, extrapolated to its outermost cations along the straight line of the electrostatic potential at its middle's atoms, whose slope is the field. In a polar (001) fluorite that line is fitted with a tail from each face, which falls to 31% a plane, so its field is the one that the middle would have without the faces' distortions. The four built-in voltages that we checked against measurements were a mean of 1.3 V (about 190%) off, and two had the wrong sign. Faces of nearly the same energy can have very different barriers, and the search can miss a lower one. Between HfO₂, Hf₀.₅Zr₀.₅O₂ and ZrO₂ on one electrode, beyond the usual shift between those films, 30% of the barriers differed by over 0.25 eV (14% of their mean), and the worst by 2.5 eV, which can reverse the change on switching. So such a difference may come from the face that was found, and not from the film or electrode."], "members": [{"member": "Pt(111)", "note": "Its cell has 45 Å², with an electrode strained by up to 3%. The film is reconstructed at both faces, which can move a barrier by several tenths of an eV. It has doubts on a distorted electrode, the k-mesh and a rough line-up.", "r²SCAN+rVV10": 0.58, "PBEsol": 0.53, "LDA": 0.53, "RPBE": 0.56, "TASK": 0.66}, {"member": "Ru(0001)", "note": "Its cell has 45 Å², with an electrode strained by up to 3%. The film is reconstructed at both faces, which can move a barrier by several tenths of an eV.", "r²SCAN+rVV10": 0.08, "PBEsol": 0.05, "LDA": 0.04, "RPBE": 0.07, "TASK": 0.11}], "agreement": {"margin": 0.05, "all methods": {"on_each_member's_sign": {"agree": 1, "disagree": 0, "too_close_to_tell": 1}, "on_each_pair's_order": {"agree": 1, "disagree": 0}}, "PBEsol against r²SCAN+rVV10": {"on_each_member's_sign": {"agree": 1, "disagree": 0, "too_close_to_tell": 1}, "on_each_pair's_order": {"agree": 1, "disagree": 0}, "mean_difference": -0.04, "mean_absolute_difference_as_percent_of_the_mean_size": 12.1, "mean_absolute_difference_in_changes_between_members_as_percent_of_their_mean_size": 4.0}, "LDA against r²SCAN+rVV10": {"on_each_member's_sign": {"agree": 1, "disagree": 0, "too_close_to_tell": 1}, "on_each_pair's_order": {"agree": 1, "disagree": 0}, "mean_difference": -0.045, "mean_absolute_difference_as_percent_of_the_mean_size": 13.6, "mean_absolute_difference_in_changes_between_members_as_percent_of_their_mean_size": 2.0}, "RPBE against r²SCAN+rVV10": {"on_each_member's_sign": {"agree": 2, "disagree": 0}, "on_each_pair's_order": {"agree": 1, "disagree": 0}, "mean_difference": -0.015, "mean_absolute_difference_as_percent_of_the_mean_size": 4.5, "mean_absolute_difference_in_changes_between_members_as_percent_of_their_mean_size": 2.0}, "TASK against r²SCAN+rVV10": {"on_each_member's_sign": {"agree": 2, "disagree": 0}, "on_each_pair's_order": {"agree": 1, "disagree": 0}, "mean_difference": 0.055, "mean_absolute_difference_as_percent_of_the_mean_size": 16.7, "mean_absolute_difference_in_changes_between_members_as_percent_of_their_mean_size": 10.0}}}, {"quantity": "the energy polarised upwards less downwards, in J/m²", "methods_and_checks": ["Each is a shorted, periodic stack at 0 K, relaxed in r²SCAN+rVV10 in VASP from one domain, with interfaces that the learned potential PET-MAD proposed. The other methods are single points on that structure. The electrodes are strained onto the film, by amounts and in cells that can differ between members. An alloy is one ordered arrangement. A stack with an electrode of pure Fe, Co or Ni has collinear spin, and any other has no spin, even if it's magnetic. These energies have no measured values to be checked against. Faces of nearly the same energy can have very different barriers, and the search can miss a lower one. Between HfO₂, Hf₀.₅Zr₀.₅O₂ and ZrO₂ on one electrode, beyond the usual shift between those films, 30% of the barriers differed by over 0.25 eV (14% of their mean), and the worst by 2.5 eV, which can reverse the change on switching. So such a difference may come from the face that was found, and not from the film or electrode."], "members": [{"member": "Pt(111)", "note": "Its cell has 45 Å², with an electrode strained by up to 3%. The film is reconstructed at both faces, which can move a barrier by several tenths of an eV. It has doubts on a distorted electrode, the k-mesh and a rough line-up.", "r²SCAN+rVV10": 0.65, "PBEsol": 0.65, "LDA": 0.64, "RPBE": 0.77}, {"member": "Ru(0001)", "note": "Its cell has 45 Å², with an electrode strained by up to 3%. The film is reconstructed at both faces, which can move a barrier by several tenths of an eV.", "r²SCAN+rVV10": -0.08, "PBEsol": -0.08, "LDA": -0.09, "RPBE": -0.11}], "agreement": {"margin": 0.03, "all methods": {"on_each_member's_sign": {"agree": 2, "disagree": 0}, "on_each_pair's_order": {"agree": 1, "disagree": 0}}, "PBEsol against r²SCAN+rVV10": {"on_each_member's_sign": {"agree": 2, "disagree": 0}, "on_each_pair's_order": {"agree": 1, "disagree": 0}, "mean_difference": 0.0, "mean_absolute_difference_as_percent_of_the_mean_size": 0.0, "mean_absolute_difference_in_changes_between_members_as_percent_of_their_mean_size": 0.0}, "LDA against r²SCAN+rVV10": {"on_each_member's_sign": {"agree": 2, "disagree": 0}, "on_each_pair's_order": {"agree": 1, "disagree": 0}, "mean_difference": -0.01, "mean_absolute_difference_as_percent_of_the_mean_size": 2.7, "mean_absolute_difference_in_changes_between_members_as_percent_of_their_mean_size": 0.0}, "RPBE against r²SCAN+rVV10": {"on_each_member's_sign": {"agree": 2, "disagree": 0}, "on_each_pair's_order": {"agree": 1, "disagree": 0}, "mean_difference": 0.045, "mean_absolute_difference_as_percent_of_the_mean_size": 20.5, "mean_absolute_difference_in_changes_between_members_as_percent_of_their_mean_size": 20.5}}}]}